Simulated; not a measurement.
{"property": "migration barrier, by several methods", "host": "GeO2", "host_structure": "α-quartz", "defect": "interstitial Ag", "charge": 1, "unpaired_electrons": 0, "definition": "The highest point of the lowest path that was found on which the guest can travel without end in at least one direction, counted from the defect's lowest form (a form is a relaxed local minimum), at a fixed charge and spin. As for diffusion in equilibrium, the path needn't pass through that form, though a guest that starts there has to get out of it first. The guest may take a host atom's site while that atom stays beside it (within 3.3 Å for the lowest form, unless the path has a lower one, and about 4.7 Å on the way, or 0.3 Å more in the larger cell). It leaves out the energy to form the defect, and any trapping at others. That path is r²SCAN's, for travel along [0 0 1]. A rough first look in r²SCAN tried the charges +2, +1 and 0, and set aside 0, for which it had no lowest form that held its carriers. This one was taken as the lowest of the rest over part of the gap. It needn't be the stable one at a given Fermi level.", "in_every_method": "The structures are r²SCAN's, in fixed supercells on the host's r²SCAN lattice, and the other methods' values are at those. A method shares the doubts of those that it builds on. There is no zero-point, thermal or spin–orbit term, and the two functionals have no added dispersion term. The values are for supercells with no spin polarisation, and a state with opposite moments on two parts of the defect can be lower. A charged cell has a uniform background, and no correction, which would nearly cancel in a barrier.", "check_against_measurements": "The only measured barriers of interstitials in oxides were of H, Li and He in TiO₂, SnO₂ and In₂O₃. The methods agreed far better with each other than with those. The search can miss a lower form or path, which no later method would mend, and a measured barrier can include trapping or be along a harder direction.", "methods": [{"method": "r²SCAN", "program": "dft", "how": "Plane-wave PAW DFT, on the host's r²SCAN lattice, with the supercell fixed and all atoms free. Forms were relaxed from many starts and joined by climbing-image elastic bands, in r²SCAN at 420 eV, in 72 sites with one mean-value k-point. The search then went on from its low forms and hops in 243 sites with the Γ point. In all it took 61 relaxations and 15 bands in r²SCAN. r²SCAN's barrier is from single points on the deciding structures, at 520 eV with one mean-value k-point. Those runs were made earlier, and aren't among the times below.", "known_error": "It missed 5 measured barriers in oxides by 0.42 eV on average (at worst 1.16 too low).", "barrier_eV": 0.18}, {"method": "HSE06", "program": "dft", "how": "r²SCAN's value, plus the change from r²SCAN to HSE06 in self-consistent single points, in 72 sites at 520 eV with one mean-value k-point.", "known_error": "It missed 5 measured barriers in oxides by 0.44 eV on average (at worst 1.17 too low).", "barrier_eV": 0.15}, {"method": "RPA+ on r²SCAN's orbitals", "program": "dft", "how": "r²SCAN's value, plus the change from r²SCAN to exact exchange with random-phase correlation and a local short-range correction, evaluated once on r²SCAN's orbitals. That is for the whole cell of 72 sites at 500 eV, without the cores' correlation, at the one k-point (½, ½, 0).", "known_error": "It missed 5 measured barriers in oxides by 0.47 eV on average (at worst 1.16 too low). Another k-point moved its change by up to 0.24 eV in a test with a small gap, and by 0.03 or less in four others.", "barrier_eV": 0.16, "each_run_with_its_scf": ["16.9 minutes on 32 vCPUs, with 20 GiB", "15.4 minutes on 32 vCPUs, with 20 GiB"]}, {"method": "RPA+ on HSE06's orbitals", "program": "dft", "how": "HSE06's value, plus the change from HSE06 to exact exchange with random-phase correlation and a local short-range correction, evaluated once on HSE06's orbitals. That is for the whole cell of 72 sites at 500 eV, without the cores' correlation, at the one k-point (½, ½, 0).", "known_error": "It missed 5 measured barriers in oxides by 0.47 eV on average (at worst 1.16 too low). Other k-points moved its change by up to 0.05 eV in five hops in Si and Ge.", "barrier_eV": 0.16, "each_run_with_its_scf": ["20.4 minutes on 32 vCPUs, with 24 GiB", "17.0 minutes on 32 vCPUs, with 24 GiB"]}, {"method": "CCSD(T) embedded in RPA+", "program": "dft", "how": "The value in RPA+ on HSE06's orbitals, plus the change when coupled cluster with singles, doubles and perturbative triples replaces it for 50 electrons on and around 1 Ag and 4 O, in the same cell and at the same k-point. It keeps about 8 to 11 virtual natural orbitals for each occupied one, with an MP2 correction for more. The rest of the crystal stays in RPA+.", "known_error": "It missed 5 measured barriers in oxides by 0.46 eV on average (at worst 1.13 too low). A larger region or more virtual orbitals moved it by up to 0.03 eV in five simple closed-shell hops.", "barrier_eV": 0.13, "each_run_with_its_scf_and_rpa": ["40.9 minutes on 32 vCPUs, with 29 GiB", "37.5 minutes on 32 vCPUs, with 28 GiB"]}], "warnings_in_those_runs": {"correlation_precision": "With these settings, the correlated method runs partly below double precision."}, "structures": {"about": "r²SCAN's places in the smaller cell, in Å, of the atoms near the change, at the minimum and then at the saddle, where like atoms are paired by nearness. The saddle needn't lie beside the minimum, so the arrows needn't show a single hop, and an atom's periodic image may be nearer to the guest than the place that is shown. A star marks CCSD(T)'s region.", "unit_cell_ang": [[4.986, 0.0, 0.0], [-2.493, 4.318, 0.0], [0.0, 0.0, 5.677]], "supercell_ang": [[9.973, 0.0, 0.0], [-4.986, 8.637, 0.0], [0.0, 0.0, 11.354]], "atoms": ["Ag* 0.00 0.00 0.00 → 0.55 0.62 0.94", "O* -1.60 1.44 0.40 → -1.48 1.52 0.44", "O* 2.05 -0.67 -0.41 → 1.87 -0.72 -0.44", "O* 0.85 2.47 1.44 → 0.79 2.83 1.44", "O* 1.08 -0.98 2.29 → 1.06 -1.19 2.32", "O -1.44 -1.66 1.40 → -1.47 -1.81 1.46", "O -0.72 -2.08 -1.41 → -0.74 -2.17 -1.38", "O -1.38 0.44 -2.30 → -1.19 0.44 -2.22", "Ge 2.03 -1.74 1.01 → 1.98 -1.85 0.94", "Ge -2.52 0.89 -1.02 → -2.33 0.88 -0.97", "Ge -0.78 2.91 0.97 → -0.88 3.11 0.94", "O 1.72 1.97 -1.45 → 1.64 1.95 -1.44", "O -1.16 0.41 3.35 → -1.14 0.35 3.32", "Ge 2.91 0.77 -0.98 → 2.79 0.69 -1.01", "Ge -0.58 -1.15 2.86 → -0.63 -1.28 2.89", "Ge -0.70 -1.08 -2.87 → -0.61 -1.12 -2.78", "O 3.82 1.23 0.42 → 3.68 1.16 0.42"]}, "run_times": ["r²SCAN single point, in the DFT code, 2 runs (73 atoms): 9 to 10 s each on 16 vCPUs (AMD EPYC).", "HSE06 single point, in the DFT code, 2 runs (73 atoms): 43 to 44 s each on 16 vCPUs (AMD EPYC).", "RPA+ single point on r²SCAN's orbitals, in the DFT code, 2 runs (73 atoms): 927 to 1,013 s each on 32 vCPUs (AMD EPYC).", "RPA+ single point on HSE06's orbitals, in the DFT code, 2 runs (73 atoms): 1,020 to 1,226 s each on 32 vCPUs (AMD EPYC).", "CCSD(T) within RPA+ single point on HSE06's orbitals, in the DFT code, 2 runs (73 atoms): 2,253 to 2,452 s each on 32 vCPUs (AMD EPYC)."]}